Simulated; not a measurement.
{"formula": "TaMn2Co3", "space_group": "Cmmm", "property": "relaxed structure and formation energy", "method": {"name": "r²SCAN", "program": "dft", "known_error": "On magnetic metals in our tests, it missed measured formation enthalpies by 0.08 eV per atom and volumes by 2% on average. Its competing phases and elements may have used any of our builds. Put on one zero, their energies agreed within 0.13 meV per atom in nine of ten, but about one magnetic run in fifty ended in another state."}, "notes": ["A learned potential took the relaxation's first steps, and DFT finished it. No distortion of lower symmetry was looked for, except any that an order of spins or orbitals brings, so the crystal may be unstable against one.", "The values with spin–orbit coupling rest on a further run, with no atom moved and the spins started along c. All the others leave it out.", "The hull is built from a list of measured and predicted phases of these elements, in the same method. Most of those were relaxed by a learned potential and then loosely by DFT, which in a few left the potential's cell as it was.", "In our tests the cohesive energies of 22 transition metals missed by 0.4 eV per atom on average, and a compound carries its elements' errors in proportion.", "The states at the Fermi level are averaged over about 0.1 eV.", "A label such as Mn1 counts that element's sites, in the structure's order.", "The formation energy is relative to bcc Ta, antiferromagnetic δ-Mn (lower in r²SCAN than its usual form) and ferromagnetic fcc Co (lower in r²SCAN than its usual form).", "Our list of phases has no other structure of this formula, so none was compared.", "r²SCAN puts the magnetic metals Cr, Fe and Co too low in energy beside many of their compounds, so one that has been made can seem unstable, most of all where that element is among its competing phases. In our tests, the formation energies of CoSb, Co₂P, Zr₂Co, HfCo₂, FeGe, FeSi and Cr₃Si lay about 0.1 to 0.2 eV per atom above measured ones, but those of Pt's alloys with Cr or Fe (CrPt₃, FePt, FePt₃ and Fe₃Pt) lay about as far below.", "r²SCAN can give a metal moments that are too large, or that the real one lacks, and can choose the wrong order.", "r²SCAN's large moments on Mn made several metals' volumes over 5% too large in our tests."], "structure": {"cell": {"a": 4.175, "b": 12.51, "c": 5.847}, "sites": [["Ta", "4i", 0, 0.3388, 0], ["Mn", "2a", 0, 0, 0], ["Mn", "2d", 0, 0, 0.5], ["Mn", "4j", 0, 0.3323, 0.5], ["Co", "4l", 0, 0.5, 0.2562], ["Co", "8n", 0, 0.1672, 0.2517]], "relaxed_in": "r²SCAN", "before_relaxation": {"source": "a calculated one from the Alexandria database", "space_group": "Cmmm", "cell": {"a": 4.186, "b": 12.531, "c": 5.855}, "sites": [["Ta", "4i", 0, 0.339, 0], ["Mn", "2a", 0, 0, 0], ["Mn", "2d", 0, 0, 0.5], ["Mn", "4j", 0, 0.332, 0.5], ["Co", "4l", 0, 0.5, 0.2591], ["Co", "8n", 0, 0.1666, 0.2543]]}}, "values": {"formation_energy_eV_per_atom": -0.245, "energy_above_hull_meV_per_atom": 8, "cohesive_energy_eV_per_atom": 5.01, "band_gap_eV": 0.0, "states_at_fermi_level_per_eV_per_atom": 0.32, "unenhanced_sommerfeld_coefficient_mJ_per_K2_per_mol_of_atoms": 0.75, "density_g_per_cm3": 10.17, "volume_Å3_per_atom": 12.73, "magnetic_order": "ferromagnetic", "kind_of_order_is_decided_in_this_method": true, "net_moment_μB_per_formula_unit": 10.04, "formation_energy_with_spin_orbit_eV_per_atom": -0.249, "band_gap_with_spin_orbit_eV": 0.0, "states_at_fermi_level_with_spin_orbit_per_eV_per_atom": 0.32, "dimensions_of_bonding": 3, "is_polar": false, "nearest_neighbours_Å": {"Ta–Co": 2.51, "Mn–Co": 2.52}, "neighbours": {"Ta": "8 Co (2 at 2.51, 4 at 2.56 and 2 at 2.60 Å), 4 Mn (2 at 2.90 and 2 at 2.92 Å) and 2 Ta at 3.05 Å", "Mn1": "8 Co (4 at 2.56 and 4 at 2.57 Å), 4 Ta at 2.90 Å and 2 Mn at 2.92 Å", "Mn2": "8 Co (4 at 2.53 and 4 at 2.55 Å) and 6 Mn (2 at 2.92 and 4 at 2.96 Å)", "Mn3": "8 Co (2 at 2.52 and 6 at 2.54 Å), 2 Ta at 2.92 Å and 4 Mn (2 at 2.93 and 2 at 2.96 Å)", "Co1": "2 Ta at 2.51 Å, 6 Mn (2 at 2.53, 2 at 2.54 and 2 at 2.57 Å) and 6 Co (1 at 2.85, 4 at 2.96 and 1 at 3.00 Å)", "Co2": "5 Mn at 2.52 to 2.56 Å, 3 Ta (2 at 2.56 and 1 at 2.60 Å) and 6 Co (1 at 2.90, 3 at 2.94 and 2 at 2.96 Å)"}, "lowest_mixture_of_other_formulas": [{"formula": "TaMnCo2", "space_group": "Fm-3m", "share_of_atoms": 0.667, "formation_energy_eV_per_atom": -0.286, "structure_is_from": "our own calculations"}, {"formula": "MnCo2", "space_group": "Cmmm", "share_of_atoms": 0.167, "formation_energy_eV_per_atom": -0.151, "structure_is_from": "our own calculations"}, {"formula": "Mn2Co", "space_group": "I4/mmm", "share_of_atoms": 0.167, "formation_energy_eV_per_atom": -0.227, "structure_is_from": "our own calculations"}], "energy_above_that_mixture_meV_per_atom": 8}, "run_times": {"relaxation_and_ground_state": ["The learned potential PET-OMat, first guess at the structure, which DFT may not use (12 atoms): 11 s on 4 vCPUs (AMD EPYC).", "r²SCAN single point (12 atoms, 72 k-points, spin-polarised): 18 s on 4 vCPUs (Intel Xeon).", "r²SCAN single point, 36 runs (spin-polarised): from 11 s (12 atoms, 320 k-points, light settings) to 2.5 min (48 atoms, 100 k-points, light settings) on 16 vCPUs (Intel Xeon), summing to 22 min.", "r²SCAN relaxation, 3 runs (spin-polarised): from 29 s (12 atoms, 270 k-points, 5 steps) to 71 s (24 atoms, 140 k-points, 6 steps) on 16 vCPUs (Intel Xeon), summing to 2.5 min.", "r²SCAN single point (12 atoms, 320 k-points, spin-polarised, light settings): 5.2 min on 16 vCPUs (Intel Xeon).", "r²SCAN single point with band energies (12 atoms, 576 k-points, bands at 244 k-points, spin-polarised): 99 s on 16 vCPUs (Intel Xeon).", "r²SCAN single point with density of states (12 atoms, 144 k-points, 1,152-point k-mesh for the density of states, spin-polarised): 30 s on 16 vCPUs (Intel Xeon).", "r²SCAN+SOC single point with density of states (12 atoms, 144 k-points, 1,152-point k-mesh for the density of states): 94 s on 16 vCPUs (Intel Xeon).", "Together these used 8.9 vCPU-hours."]}}